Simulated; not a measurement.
{"formula": "AgZn2AlS4", "space_group": "I-42m", "property": "electric field gradients and quadrupole couplings", "method": {"name": "r²SCAN", "program": "dft", "known_error": "In our tests on 74 crystals, 83 quadrupole couplings of various elements lay typically 10% from the measured ones, and within 25% four times in five, though small ones can be far off."}, "notes": ["The gradients are for atoms at rest. Vzz is the tensor's principal value of largest size. A coupling is the size of eQVzz/h, for the isotope's tabulated quadrupole moment Q (Stone, IAEA, INDC(NDS)-0833, 2021).", "The remaining notes are on the crystal's structure and ground state.", "r²SCAN puts Cu's and Ag's filled d levels too high, so such a compound's gap is typically 0.6 to 1.1 eV too narrow, and can close."], "structure": {"cell": {"a": 5.538, "c": 10.63}, "sites": [["Ag", "2a", 0, 0, 0], ["Zn", "4d", 0, 0.5, 0.25], ["Al", "2b", 0, 0, 0.5], ["S", "8i", 0.2292, 0.2292, 0.3711]], "relaxed_in": "r²SCAN", "starting_structure": "a calculated one from the Alexandria database"}, "values": {"sites": {"Ag": {"Vzz_1e21_V_per_m2": 3.08, "asymmetry": 0.0}, "Zn": {"Vzz_1e21_V_per_m2": 1.25, "asymmetry": 0.0, "isotope": "67Zn", "quadrupole_coupling_size_MHz": 3.69, "highest_NQR_line_MHz": 1.11}, "Al": {"Vzz_1e21_V_per_m2": -0.81, "asymmetry": 0.0, "Vzz_axis": "along c", "isotope": "27Al", "quadrupole_coupling_size_MHz": 2.88, "highest_NQR_line_MHz": 0.865}, "S": {"Vzz_1e21_V_per_m2": -4.4, "asymmetry": 0.09, "isotope": "33S", "quadrupole_coupling_size_MHz": 7.38, "highest_NQR_line_MHz": 3.69}}}, "ground_state": {"method": "r²SCAN", "program": "dft", "energy_above_hull_meV_per_atom": 13, "magnetic_order": "none"}, "notes_on_the_results": {"notes": ["By Löwdin's projections, Al's p orbital along the axis of Vzz holds 0.57 electrons, and the two across it 0.53 each on average. These counts move charge from anions to cations, so they compare only between sites with like neighbours, and to about 0.03 electron. In our tests an imbalance of under 0.2 electron followed the gradient poorly."]}, "run_times": {"this_property": ["r²SCAN single point with electric field gradients (8 atoms, 245 k-points): 8 s on 4 vCPUs (AMD EPYC).", "r²SCAN single point (8 atoms, 245 k-points): 9 s on 4 vCPUs (AMD EPYC).", "Together these used 68 vCPU-seconds."]}}